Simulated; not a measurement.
{"formula": "VSi2O6", "space_group": "Pbca", "property": "effective masses", "method": {"name": "r²SCAN+U without spin–orbit coupling or phonons, as the bare bands' conductivity masses, averaged over each edge's carriers at 300 K", "program": "The DFT code and BoltzTraP2 26.3.1"}, "notes": ["A carrier's mass is the harmonic mean over directions.", "The distance to the next band is the least at one k-point, among the states within 0.1 eV of the edge.", "A density-of-states mass is that of one band with both spins which would hold as many carriers.", "The moments are held in their order, which a real crystal may have lost at 300 K. Another order, even of nearly the same energy, can halve or double a heavy mass.", "Values are capped at 50 mₑ. A heavier mass is only rough, and the interpolation's noise can make it far too light.", "These masses can depend strongly on the U, and with the same U two codes differed by a quarter in one of our tests. Real carriers in such a crystal may hop as small polarons, which are left out.", "Coordinates of k are in the reciprocal axes of the conventional cell.", "The remaining notes are on the crystal's structure and ground state.", "r²SCAN+U can choose the wrong magnetic order, or give one to a crystal that really has none.", "A U can give moments to a compound with one d electron that really has none, as it does the metal SrVO₃, and VO₂, whose ions really pair."], "caution": "Some of these results are doubtful; see the notes after them.", "values": {"electron_mass_mₑ": 14, "electron_masses_by_direction_mₑ": {"along c": 7.9, "along a": 13, "along b": "over 50"}, "electron_density_of_states_mass_mₑ": 13, "effective_density_of_conduction_states_at_300_K_per_cm3": 1.2e+21, "conduction_bottom_at": "near k = (0.37, 0.02, 0.34)", "distance_to_the_next_conduction_band_of_its_spin_eV": 0.0, "distance_to_the_conduction_bottom_of_the_other_spin_eV": 0.82, "hole_mass_mₑ": 18, "hole_masses_by_direction_mₑ": {"along c": 11, "along a": 16, "along b": "over 50"}, "hole_density_of_states_mass_mₑ": 14, "effective_density_of_valence_states_at_300_K_per_cm3": 1.4e+21, "valence_top_at": "zone-boundary point k = (0.5, 0, 0)", "distance_to_the_next_valence_band_of_its_spin_eV": 0.0, "distance_to_the_valence_top_of_the_other_spin_eV": 1.33}, "structure": {"cell": {"a": 5.276, "b": 17.755, "c": 8.67}, "sites": [["V", "8c", 0.1183, 0.1254, 0.1475], ["Si", "8c", 0.0534, 0.7241, 0.6632], ["Si", "8c", 0.2109, 0.0244, 0.8342], ["O", "8c", 0.0128, 0.6938, 0.4906], ["O", "8c", 0.0435, 0.5552, 0.7456], ["O", "8c", 0.0693, 0.6825, 0.1796], ["O", "8c", 0.1821, 0.1952, 0.7343], ["O", "8c", 0.2071, 0.5677, 0.3211], ["O", "8c", 0.2195, 0.0569, 0.0095]], "relaxed_in": "r²SCAN+U (U = 1 eV on V)", "starting_structure": "a calculated one from the Alexandria database"}, "ground_state": {"method": "r²SCAN+U", "program": "dft", "energy_above_hull_meV_per_atom": 68, "magnetic_order": "ferromagnetic"}, "notes_on_the_results": {"notes": ["Electrons, whose edge lies at a point near k = (0.37, 0.02, 0.34): 7.90 mₑ along c, 12.9 along a and 120 along b, with a harmonic mean of 14.1. Their density-of-states mass, that of one band with both spins which would hold as many carriers as all their valleys do, is 13.3 mₑ. At the edge's own wavevector, the next band of its spin lies 0.01 eV higher. Among the states within 0.1 eV of the edge, that vertical distance falls to zero. The other spin's edge lies about 0.82 eV higher.", "The valence band comes within 0.02 eV of its top at a point near k = (0.37, 0.02, 0.34) too.", "Holes, whose edge lies at the zone-boundary point k = (0.5, 0, 0): 11.0 mₑ along c, 15.6 along a and 73 along b, with a harmonic mean of 17.8. Their band comes within 0.02 eV of that edge at a point near k = (0.37, 0.02, 0.34), where the gap counts as direct. Their density-of-states mass, that of one band with both spins which would hold as many carriers as all their valleys do, is 14.4 mₑ. Two bands of one spin meet at the edge, to within 5 meV. The other spin's edge lies about 1.33 eV lower.", "The gap of these bands, 1.15 eV, is well under HSE06's, 2.78, but HSE06 can overstate the gaps of such compounds, so either may be the nearer.", "The remaining notes are on the crystal's structure and ground state.", "Another structure of this formula, one from the Materials Project in space group P-1, lies 8 meV per atom below the crystal."], "on_the_method": {"known_error": "We have no test on magnets or on bands as narrow as its electrons' and holes', whose masses depend strongly on the functional and the U, and whose real carriers often hop as small polarons."}}, "run_times": {"this_property": ["r²SCAN+U single point with band energies, 8 runs (72 atoms, 60 k-points, spin-polarised): from 48 s (bands at 22 k-points) to 4.5 min (bands at 160 k-points) on 16 vCPUs (AMD EPYC), summing to 23 min.", "BoltzTraP2, band interpolation and Boltzmann transport (72 atoms, 24 bands, 188 irreducible k-points): 6 s on 4 vCPUs (Intel Xeon).", "Together these used 6.2 vCPU-hours."]}}